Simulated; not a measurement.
{"formula": "Rb2CaMnBr6", "space_group": "R-3", "property": "band gap", "method": {"name": "HSE06, without phonons or spin–orbit coupling", "program": "dft"}, "notes": ["Whether the gap is direct is judged in the zone of the magnetic cell, which is twice as large as the crystal's primitive cell and folds its bands.", "Excitations within a partly filled d shell can absorb light far below this gap.", "The remaining notes are on the crystal's structure and ground state.", "r²SCAN+U+rVV10 can choose the wrong magnetic order, or give one to a crystal that really has none."], "structure": {"cell": {"a": 7.773, "c": 18.52}, "sites": [["Rb", "6c", 0, 0, 0.252], ["Ca", "3a", 0, 0, 0], ["Mn", "3b", 0, 0, 0.5], ["Br", "18f", 0.0118, 0.4481, 0.2482]], "relaxed_in": "r²SCAN+U+rVV10 (U = 1.7 eV on Mn)", "starting_structure": "a calculated one from the Alexandria database"}, "values": {"band_gap_eV": 5.22, "gap_type": "direct", "least_direct_gap_eV": 5.22, "sizes_of_the_largest_moments_within_atomic_spheres_μB": {"Mn": 4.56}}, "ground_state": {"method": "r²SCAN+U+rVV10", "program": "dft", "energy_above_hull_meV_per_atom": 21, "band_gap_eV": 4.5, "magnetic_order": "antiferromagnetic"}, "notes_on_the_results": {"notes": ["The remaining notes are on the crystal's structure and ground state.", "The spins lie 7.6 Å or more apart and hardly couple, so they would be paramagnetic at all but the lowest temperatures."], "on_the_method": {"known_error": "We have no test on such salts of divalent manganese, and in our tests on ten ionic halides without moments, to which it gave 4 to 6 eV, HSE06 was 1.1 to 2.6 eV narrower than the measured band gap."}}, "run_times": {"this_property": ["HSE06 single point with band energies (20 atoms, 16 k-points, bands at 3 k-points, spin-polarised): 1.7 min on 16 vCPUs (Intel Xeon)."]}}